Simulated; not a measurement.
{"formula": "SbI3", "space_group": "R-3", "property": "large polarons", "method": {"name": "r²SCAN+rVV10, by Fröhlich's model and Feynman's solution of it, from the band masses, the Born charges and the vibrations at Γ, with the response to a field in r²SCAN", "program": "dft", "known_error": "In our tests on six simple semiconductors and halides, the electrons' coupling lay within 20% of the value that follows from measurements in five (listed by Devreese, arXiv:cond-mat/0004497) and was half of it in CuCl (whose measured phonon we took from memory), and holes, edges of d or f bands and compounds of Pb, Bi or Po weren't tested."}, "notes": ["Spin–orbit coupling is left out. Where an edge is made of the levels of Sb or I, other than s levels, it can change that carrier's mass severalfold, and the other values change with the mass.", "Masses are in electron masses, at the polar phonons' energy from each band edge, and α is the Fröhlich coupling. The model leaves out short-range forces, which can trap a carrier whatever its α.", "Here k is in the reciprocal vectors of the cell that is given.", "The remaining notes are on the crystal's structure and ground state.", "The gap of a halide in r²SCAN+rVV10 is typically 25 to 35% too narrow, by our tests.", "With spin–orbit coupling a gap in r²SCAN+rVV10 is usually too narrow, so it needn't be nearer the real one than the gap without."], "values": {"electron_frohlich_coupling": null, "electron_polaron_binding_meV": null, "electron_polaron_mass_m_e": null, "hole_frohlich_coupling": 4.65, "hole_polaron_binding_meV": 89, "hole_polaron_mass_m_e": null, "mean_longitudinal_polar_phonon_meV": 18}, "structure": {"cell": {"a": 7.424, "c": 20.703}, "sites": [["Sb", "6c", 0, 0, 0.1683], ["I", "18f", 0.0058, 0.3366, 0.919]], "relaxed_in": "r²SCAN+rVV10", "starting_structure": "a measured one from the Crystallography Open Database"}, "ground_state": {"method": "r²SCAN+rVV10", "program": "dft", "energy_above_hull_meV_per_atom": 0, "magnetic_order": "none"}, "notes_on_the_results": {"notes": ["ε∞ is 6.79 and ε₀ is 16.7, and 1/ε∞ − 1/ε₀, as a mean over directions, is 0.0821. The longitudinal polar modes that screen most lie between 12 and 22 meV.", "Electrons, at a point near k = (0.16, 0.15, 0.24): the conductivity mass is 0.69, and α uses ⟨√m⟩² = 0.63. Summed over the polar modes, α is 1.80, and with a mean phonon of 18 meV the length √(ħ/2mω) is 18.5 Å. The polaron is bound by 32.8 meV, and its mass is 0.99. The conductivity mass and the polaron's mass are unsure, since they depend on how the band is interpolated and averaged between the calculated directions. None of these numbers for the electrons counts as a value, since in r²SCAN+rVV10 another valley at a point near k = (0, 0, 0.94), or a flat stretch of the band, lies within 0.05 eV of their edge, and the model leaves that out.", "Holes, at a point near k = (0, 0.05, 1.12): the conductivity mass is 2.5, and α uses ⟨√m⟩² = 4.0. Summed over the polar modes, α is 4.65, and with a mean phonon of 18 meV the length √(ħ/2mω) is 7.3 Å. The polaron is bound by 89.3 meV, and its mass is 9.4. With the band's anisotropy, the coupling adds to the polaron's mass, to first order, as α = 5.25 would in a round band. By direction and band, the masses run from about 1.3 to 11 or more, so one mass stands for them only roughly. The band is no ellipsoid, and by a rough estimate its warping could change the polaron's mass by over a fifth. So the polaron's mass counts as no value.", "Each band within 0.12 eV of an edge is calculated out to 0.4 Å⁻¹ from it, and interpolated smoothly between the calculated directions. The conductivity mass is from the carriers' mean squared speed in those bands, by Boltzmann's weights. Their kT is set to two fifths of the phonons' energy, so that a parabolic band's current would be carried at that energy.", "For the coupling and the range of masses, a band is taken as a parabola in each direction, which understates α and the polaron's mass where it flattens further out. Where it doesn't reach the phonons' energy, the parabola is fitted where it comes nearest to that, and is rough. In the coupling, a split-off band counts by its Boltzmann factor at 300 K, or is left out if it's over 0.04 eV away and flat in some direction. A polaron's mass is the conductivity mass times the factor that Feynman's whole solution gives for the ellipsoid that best fits its band."]}, "run_times": {"this_property": ["r²SCAN+rVV10 finite-difference Γ-point phonons with their ground state (8 atoms, 4×4×4 k-mesh): 45 s on 16 vCPUs (AMD EPYC).", "r²SCAN DFPT permittivity and Born charges with their ground state (8 atoms, 4×4×4 k-mesh, further k-points of its own for the field's response): 14 s on 16 vCPUs (AMD EPYC).", "r²SCAN+rVV10 single point with band energies, 2 runs (8 atoms, 3×3×3 k-mesh, bands at 393 k-points): 23 to 28 s each on 16 vCPUs (AMD EPYC).", "r²SCAN+rVV10 single point with band energies, 4 runs (8 atoms, 3×3×3 k-mesh): from 7 s (bands at 7 k-points) to 10 s (bands at 1 k-point) on 4 vCPUs (AMD EPYC), summing to 31 s.", "Together these used 31 vCPU-minutes."]}}